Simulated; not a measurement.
{"formula": "La3YBi2", "space_group": "P-4m2", "property": "relaxed structure and formation energy", "method": {"name": "r²SCAN+rVV10", "program": "our DFT code", "known_error": "On compounds with a large volume per atom in our tests, it missed measured formation enthalpies by 0.06 eV per atom and volumes by 1.7% on average. Its competing phases and elements may have used any of our builds. Put on one zero, their energies agreed within 0.13 meV per atom in nine of ten, but about one magnetic run in fifty ended in another state."}, "notes": ["A learned potential took the relaxation's first steps, and DFT finished it. No distortion of lower symmetry was looked for, except any that an order of spins or orbitals brings, so the crystal may be unstable against one.", "The values with spin–orbit coupling rest on a further run, with no atom moved and the spins started along c. All the others leave it out. In our tests on six compounds, our DFT code and VASP differed by 0.01 eV per atom on average in the coupling's effect on the formation energy.", "The hull is built from a list of measured and predicted phases of these elements, in the same method. Most of those were relaxed by a learned potential and then loosely by DFT, which in a few left the potential's cell as it was.", "In our tests the cohesive energies of 22 transition metals missed by 0.4 eV per atom on average, and a compound carries its elements' errors in proportion.", "Without spin–orbit coupling, which lowers free atoms of Tl, Pb, Bi and Po, the cohesive energy is too high.", "The states at the Fermi level are averaged over about 0.1 eV.", "A label such as La1 counts that element's sites, in the structure's order.", "The formation energy is relative to double hcp La, hcp Y (ferromagnetic in r²SCAN+rVV10, unlike the real metal; the moments lower that metal by about 40 meV per Y atom) and rhombohedral Bi.", "Our list of phases has no other structure of this formula, so none was compared."], "caution": "Some of these results are doubtful; see the notes after them.", "structure": {"cell": {"a": 4.69, "c": 9.154}, "sites": [["La", "1a", 0, 0, 0], ["La", "2g", 0, 0.5, 0.357], ["Y", "1b", 0.5, 0.5, 0], ["Bi", "2g", 0, 0.5, 0.7293]], "relaxed_in": "r²SCAN+rVV10", "before_relaxation": {"source": "a calculated one from the Alexandria database", "space_group": "P-4m2", "cell": {"a": 4.727, "c": 9.125}, "sites": [["La", "1a", 0, 0, 0], ["La", "2g", 0, 0.5, 0.352], ["Y", "1b", 0.5, 0.5, 0], ["Bi", "2g", 0, 0.5, 0.724]]}}, "values": {"formation_energy_eV_per_atom": -0.856, "energy_above_hull_meV_per_atom": 44, "cohesive_energy_eV_per_atom": 4.54, "band_gap_eV": 0.0, "states_at_fermi_level_per_eV_per_atom": 0.76, "unenhanced_sommerfeld_coefficient_mJ_per_K2_per_mol_of_atoms": 1.79, "density_g_per_cm3": 7.62, "volume_Å3_per_atom": 33.56, "magnetic_order": "ferrimagnetic", "kind_of_order_is_decided_in_this_method": false, "net_moment_μB_per_formula_unit": 0.3, "formation_energy_with_spin_orbit_eV_per_atom": -0.836, "band_gap_with_spin_orbit_eV": 0.0, "dimensions_of_bonding": 3, "is_polar": false, "nearest_neighbours_Å": {"La–Y": 3.32, "La–Bi": 3.41}, "neighbours": {"La1": "4 Y at 3.32 Å, 4 Bi at 3.41 Å and 4 La at 4.02 Å [distorted cuboctahedron]", "La2": "5 Bi at 3.41 Å, 6 La (2 at 4.02 and 4 at 4.23 Å) and 2 Y at 4.02 Å", "Y": "8 La (4 at 3.32 and 4 at 4.02 Å) and 4 Bi at 3.41 Å [distorted cuboctahedron]", "Bi": "7 La at 3.41 Å and 2 Y at 3.41 Å"}, "lowest_mixture_of_other_formulas": [{"formula": "La2Bi", "space_group": "I4/mmm", "share_of_atoms": 0.5, "formation_energy_eV_per_atom": -0.93, "structure_is_from": "the Materials Project"}, {"formula": "LaBi", "space_group": "Fm-3m", "share_of_atoms": 0.333, "formation_energy_eV_per_atom": -1.305, "structure_is_from": "the Materials Project"}, {"formula": "Y", "share_of_atoms": 0.167}], "energy_above_that_mixture_meV_per_atom": 44}, "notes_on_the_results": {"notes": ["The magnetic order is undecided, since the lowest states are too close to rank with confidence. DFT often gives a metal weak moments that the real one lacks, so this one's may not be real.", "Its states at the Fermi level have no value with spin–orbit coupling, since the ground state and the further runs with it and without it don't all have the same net moment, which may or may not be the coupling's doing."]}, "run_times": {"relaxation_and_ground_state": ["The learned potential PET-MAD, first guess at the structure, which DFT may not use (6 atoms): 8 s on 4 vCPUs (AMD EPYC).", "Our DFT code, r²SCAN+rVV10 single point, 10 runs (6 atoms): from 15 s (216 k-points, light settings) to 65 s (432 k-points, spin-polarised) on 4 vCPUs (AMD EPYC), summing to 6.6 min.", "Our DFT code, r²SCAN+rVV10 single point, 6 runs (12 atoms, spin-polarised): from 15 s (144 k-points, light settings) to 84 s (216 k-points) on 16 vCPUs (AMD EPYC), summing to 3.2 min.", "Our DFT code, r²SCAN+rVV10 relaxation, 3 runs (spin-polarised): from 26 s (6 atoms, 192 k-points, 5 steps) to 2.1 min (12 atoms, 216 k-points, 6 steps) on 16 vCPUs (AMD EPYC), summing to 3.9 min.", "Our DFT code, r²SCAN+rVV10 single point with band energies (6 atoms, 432 k-points, bands at 121 k-points, spin-polarised): 28 s on 16 vCPUs (AMD EPYC).", "Our DFT code, r²SCAN+rVV10 single point with density of states (6 atoms, 108 k-points, 864-point k-mesh for the density of states, spin-polarised): 14 s on 16 vCPUs (AMD EPYC).", "Our DFT code, r²SCAN+rVV10+SOC single point with density of states (6 atoms, 108 k-points, 864-point k-mesh for the density of states): 32 s on 16 vCPUs (AMD EPYC).", "Together these used 2.7 vCPU-hours."]}}